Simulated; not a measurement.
{"formula": "RaYbAgSe3", "space_group": "Cmcm", "property": "Bader charges", "method": {"name": "r²SCAN+rVV10, with Bader's analysis of the density", "program": "our DFT code", "known_error": "In our tests on over 100 crystals, our DFT code's and VASP's mean charges of an element differed by 0.01 e in the median, and by about 0.3 e at most, in perchlorates, where our DFT code's match a calculation with all the electrons."}, "notes": ["Sites are numbered by element in the order of the structure's list, and are given only where an element's atoms differ by 0.05 e or more.", "A Bader charge is not an oxidation state: in a salt it's usually smaller, and in an alloy it also counts how the atoms share the space.", "Our own script averages the atoms' charges, and gives any maximum of the density on a bond between two like atoms of a non-metal or metalloid to those atoms.", "Electrons between the atoms, as in an electride, count as an atom's unless the density has a maximum there.", "The values leave out spin–orbit coupling.", "The remaining notes are on the crystal's structure and ground state.", "One compound that might be among its lowest competing phases, RaYb₂Se₄ (structure by analogy, space group Pnma, with 28 atoms in its primitive cell), went uncalculated, so the energy above the hull may be too low.", "Nearly all the compounds of Ra from which the hull is built are copies of like elements' compounds, so a missing competing phase is likelier than usual.", "r²SCAN binds trivalent Yb too weakly, by about 0.6 eV for each Yb atom beyond its usual error, and divalent YbCl₂ by 0.4, in our tests against measurement. It also puts Yb's filled 4f levels too high, which narrows the gap of a compound of divalent Yb or closes it.", "r²SCAN+rVV10 can give a metal moments that are too large, or that the real one lacks, and can choose the wrong order."], "caution": "The crystal's structure or ground state is in some doubt; see the notes after the results.", "structure": {"cell": {"a": 4.265, "b": 14.44, "c": 10.643}, "sites": [["Ag", "4c", 0, 0.4671, 0.25], ["Ra", "4c", 0, 0.7498, 0.25], ["Yb", "4a", 0, 0, 0], ["Se", "4c", 0, 0.0726, 0.25], ["Se", "8f", 0, 0.3661, 0.0473]], "relaxed_in": "r²SCAN+rVV10", "starting_structure": "a guess, made by putting other elements into another crystal's structure, with its cell estimated from like compounds, by learned potentials and a fit to DFT's volumes"}, "values": {"mean_charges_e": {"Ag": 0.15, "Ra": 1.49, "Yb": 1.74, "Se": -1.13}, "charges_of_unlike_sites_e": {"Se1": -1.06, "Se2": -1.17}, "mean_basin_volumes_Å3": {"Ag": 20.0, "Ra": 30.4, "Yb": 15.6, "Se": 32.6}}, "ground_state": {"method": "r²SCAN+rVV10", "program": "our DFT code", "energy_above_hull_meV_per_atom": 0, "magnetic_order": "antiferromagnetic"}, "notes_on_the_results": {"notes": ["The remaining notes are on the crystal's structure and ground state.", "In its magnetic order, a distortion shifts atoms by up to 0.04 Å, which is averaged out in the structure that is given.", "With an open 4f shell on Yb, the crystal may really have a gap: in our tests r²SCAN left none in NaYbS₂, to which HSE06 gave 2.2 eV.", "Spin–orbit coupling takes the ground state's density of states at the Fermi level from 0.46 to 0.56 per eV per atom."]}, "run_times": {"this_property": ["Our DFT code, r²SCAN+rVV10 single point with Bader charges (24 atoms, 144 k-points, spin-polarised): 5.0 min on 16 vCPUs (AMD EPYC)."]}}